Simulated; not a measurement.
{"formula": "Ba2YbTaO6", "space_group": "Fm-3m", "property": "magnetic ordering temperature, exchange couplings and magnons", "method": {"name": "r²SCAN fit to collinear orders' energies, with a classical Monte Carlo", "program": "The DFT code and UppASD 6.0.2", "known_error": "Our tests had too few crystals with such spins to give its error."}, "notes": ["These values belong to the calculated collinear order, which may well not be the real one, and another order would have others.", "The couplings are from the energies of collinear orders, with the relaxed crystal held. 10 runs were made, in cells of up to 40 atoms. The k-meshes have 32 to 64 points. The order's distortion, which is averaged out of the structure, is left out of these runs too. It lowers the calculated order, so the model can understate that order's stability and its ordering temperature.", "The Curie–Weiss temperature is much rougher than an ordering temperature, and can have the wrong sign where couplings compete.", "With the same couplings, quantum spins S would have mean-field and Curie–Weiss temperatures (S + 1)/S times as large as these classical ones.", "The remaining notes are on the crystal's structure and ground state.", "r²SCAN binds trivalent Yb too weakly, by about 0.6 eV for each Yb atom beyond its usual error, and divalent YbCl₂ by 0.4, in our tests against measurement. It also puts Yb's filled 4f levels too high, which narrows the gap of a compound of divalent Yb or closes it.", "Beside the open 4f shell of trivalent Ce, Eu or Yb, the gap in r²SCAN usually opens at the 4f levels, and was 4 to 8 times too narrow in our tests on five oxides.", "With spin–orbit coupling a gap in r²SCAN is usually too narrow, so it needn't be nearer the real one than the gap without.", "r²SCAN can choose the wrong magnetic order, or give one to a crystal that really has none."], "caution": "Some of these results are doubtful; see the notes after them.", "structure": {"cell": {"a": 8.399}, "sites": [["Ba", "8c", 0.25, 0.25, 0.25], ["Yb", "4a", 0, 0, 0], ["Ta", "4b", 0.5, 0.5, 0.5], ["O", "24e", 0.2626, 0, 0]], "relaxed_in": "r²SCAN", "starting_structure": "a measured one from the Crystallography Open Database"}, "values": {"curie_temperature_K": null}, "ground_state": {"method": "r²SCAN", "program": "dft", "energy_above_hull_meV_per_atom": 0, "magnetic_order": "ferromagnetic", "kind_of_order_is_decided_in_this_method": false}, "notes_on_the_results": {"notes": ["The fit is too poor for any of the figures below to be given as a value. Such a misfit comes from couplings of more than two spins, from orbitals that are filled differently in different orders, or from longer couplings than could be fitted.", "They are fitted to E = −Σ J e·e over pairs of unit vectors, so a positive J favours parallel spins. There are 2 couplings, out to 8.4 Å, which take in those of longer bonds. Of the couplings, 1 is too small to tell from none, and taken as none. The fit misses the energies by 2.2 meV per spin, where those energies span 9.7 meV per spin. The spins are Yb 1.0 μB, by the orders' net moments. Spin–orbit coupling is left out, and the functional describes the f moments of Yb badly, so what follows may be far from the truth.", "The chief couplings in meV, each with the first atom's number of such neighbours: Yb–Yb +0.95 (6 at 8.40 Å).", "All of one atom's couplings add up to: Yb +5.69 meV.", "In the model this order is stable against every small turn, so no spiral, canting or other order lies lower.", "In a classical Monte Carlo (UppASD) it orders at 16 K, against 22 K in mean field. The order's stiffness depends on distant couplings, which stand in for all longer ones, so the Monte Carlo's figure is rough. The Curie–Weiss temperature is +22 K.", "Magnons, by UppASD's linear spin-wave theory without anisotropy: their band is 23 meV wide, and the stiffness D of ħω = Dq² is 133 meV Å². That is an exchange stiffness A of 0.36 pJ/m. But the long waves depend too much on distant couplings for that to be given as a value.", "The remaining notes are on the crystal's structure and ground state.", "A distortion to a lower symmetry strains the crystal by up to 0.2%, which is averaged out in the structure that is given."]}, "run_times": {"this_property": ["r²SCAN single point, 4 runs (20 atoms, 64 k-points, spin-polarised): 46 to 84 s each on 4 vCPUs (AMD EPYC), summing to 4.5 min.", "r²SCAN single point, 6 runs (40 atoms, spin-polarised): from 45 s to 5.4 min (both of those: 36 k-points) on 16 vCPUs (AMD EPYC), summing to 13 min.", "UppASD, classical Heisenberg Monte Carlo temperature scan with the model's ground state and spin waves (1 spin and 3 couplings per cell, supercells of some thousands of spins): 18 s on 16 vCPUs (AMD EPYC).", "Together these used 3.8 vCPU-hours."]}}